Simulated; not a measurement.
{"material": "amorphous Si₅₆Y₄₄ oxynitride with 16% N", "family": "silicate, aluminate and oxynitride glasses", "design": {"Al": 0, "Mg": 0, "Sr": 0, "La": 0, "Y": 44, "Sc": 0, "Ta": 0, "Ti": 0, "nitrogen": 16}, "nominal_atomic_percent": {"Si": 21.15, "Y": 16.61, "O": 52.28, "N": 9.96}, "method": "A learned potential (a NEP fitted to r²SCAN) cooled 16 melts of about 400 atoms from 3896 K at 7 K/ps in LAMMPS. Anions were kept from pairing in the melts, and any percentage of N in the name is of the anions. The densities and neighbours are the potential's, at 300 K, over the 16 that stayed amorphous. The mean coordination counts the anions around a cation, which lie within 2.1 Å of Si and 3 Å of Y, or 0.1 Å more for nitrogen. The neighbours are counted in the same way. The rest are means over small cells, which the potential quenched faster. r²SCAN in the DFT code relaxed the atoms without spin, in a cell whose volume the potential had set, and HSE06 was run on the result. A gap lies between a cell's highest filled and lowest empty levels at Γ, so tail and defect states count. The formation energy is from the elements' crystals and O₂ and N₂ molecules, with no correction. The quench is many orders of magnitude faster than any real melt's, and the glass has no hydrogen or pores, so a deposited film may be denser or lighter. This composition may crystallise, unmix or lose nitrogen when it is really melted.", "check_against_measurements": {"summary": "This method's density was compared with 56 measurements on bulk silicate, aluminate and oxynitride glasses, of which 23 were new after the potential's last refit. It was 4% low on average and 11% low at worst, in the only glass with Ta, and a change between two glasses was off by 3.7% (root mean square). Only one glass had Ti, and every one with nitrogen also had Mg, Sr, Sc, Y or La. The number density is the same quantity over the known mean mass, so it has the same errors. No deposited film was compared, and nor was any gap, formation energy or coordination number.", "properties": {"density": {"bar": "met", "least_change_taken_as_resolved": "8%"}, "number density": {"bar": "met", "least_change_taken_as_resolved": "8%"}}}, "density_g_per_cm3": {"mean": 3.811, "standard_error": 0.009}, "atoms_per_nm3": {"mean": 75.324, "standard_error": 0.168}, "mean_coordination": {"mean": 5.15, "standard_error": 0.014}, "formation_energy_ev_per_atom": {"mean": -2.995, "standard_error": 0.015}, "r2scan_gap_ev": {"mean": 4.073, "standard_error": 0.09}, "hse06_gap_ev": {"mean": 5.006, "standard_error": 0.091}, "each_glass_density_g_per_cm3": [3.875, 3.831, 3.839, 3.875, 3.744, 3.811, 3.77, 3.786, 3.809, 3.79, 3.82, 3.815, 3.796, 3.794, 3.827, 3.794], "neighbours": {"Si": {"O": {"number": 2.977, "distance_angstrom": 1.646}, "N": {"number": 1.027, "distance_angstrom": 1.713}}, "Y": {"O": {"number": 5.786, "distance_angstrom": 2.374}, "N": {"number": 0.821, "distance_angstrom": 2.518}}}, "small_cells": {"asked": 6, "relaxed": 6, "with_hse06": 6, "whose_relaxation_ended_early": 0, "with_crystalline_order": 0}, "run_times": ["a learned potential's quench at 7 K/ps in LAMMPS, 4 melts to a run, 4 runs (397 to 400 atoms): 4,588 to 5,356 s each on 4 vCPUs (AMD EPYC).", "a learned potential's quench of 6 small cells in LAMMPS (82 atoms): 295 s on 4 vCPUs (AMD EPYC).", "r²SCAN relaxation, 6 runs (77 to 82 atoms): 20 to 234 s each on 16 vCPUs (AMD EPYC, Intel Xeon).", "r²SCAN single point, 6 runs (77 to 82 atoms): 6 to 10 s each on 16 vCPUs (AMD EPYC).", "HSE06 single point, 6 runs (77 to 82 atoms): 14 to 24 s each on 16 vCPUs (AMD EPYC, Intel Xeon)."]}